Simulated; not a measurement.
{"formula": "MgS", "space_group": "R3m", "property": "Seebeck coefficient against doping and temperature", "of": {"carriers": "electrons"}, "method": {"name": "Boltzmann equation at a constant relaxation time, on HSE06's bands with spin–orbit coupling, as our own script fitted them to its levels and r²SCAN's", "program": "The DFT code and BoltzTraP2 26.3.1", "known_error": "In our only tests with gaps over 1 eV in r²SCAN, on three oxides and TiCoSb, whose gaps reach 2.2 eV, it fell short of all 14 measured coefficients, typically by a third. Our checks add no k-points between the lines that a note describes, so a value can occasionally be off by several times what they show, above all where many bands cross near an edge, as in a supercell."}, "notes": ["Each mass is that of one parabolic band with as many electrons and the same conductivity or Seebeck coefficient.", "The values without an axis are for grains of all orientations side by side.", "While one sign of carrier conducts, the coefficient depends on how the relaxation time changes with energy, and not on its length. The second set of values has scattering in proportion to the density of states, which in doped crystals missed measurements by more, nearly always falling short, and sometimes had the wrong sign.", "Doping only moves the Fermi level in the static crystal's bands, which is crude at 10²¹ per cm³. Phonon drag and polarons are left out, and whether the crystal can be so doped or so heated isn't calculated.", "The remaining notes are on the crystal's structure and ground state.", "The gap in r²SCAN is typically 20 to 30% too narrow, by our tests."], "caution": "Some of these results are doubtful; see the notes after them.", "structure": {"cell": {"a": 4.021, "c": 77.766}, "sites": [["Mg", "3a", 0, 0, 0], ["Mg", "3a", 0, 0, 0.0832], ["Mg", "3a", 0, 0, 0.1664], ["Mg", "3a", 0, 0, 0.2496], ["Mg", "3a", 0, 0, 0.6248], ["Mg", "3a", 0, 0, 0.7083], ["Mg", "3a", 0, 0, 0.7915], ["Mg", "3a", 0, 0, 0.8747], ["S", "3a", 0, 0, 0.0316], ["S", "3a", 0, 0, 0.1148], ["S", "3a", 0, 0, 0.198], ["S", "3a", 0, 0, 0.2812], ["S", "3a", 0, 0, 0.6564], ["S", "3a", 0, 0, 0.7398], ["S", "3a", 0, 0, 0.823], ["S", "3a", 0, 0, 0.9062]], "relaxed_in": "r²SCAN", "starting_structure": "a guess, made by putting other elements into another crystal's structure, and relaxing or resizing it with learned potentials"}, "values": {"net_doping_per_cm3": [1e+18, 1e+19, 1e+20, 1e+21], "seebeck_coefficient_microvolt_per_K": {"300 K": [-325, -144, -39, null], "600 K": [-410, -217, -76, null], "900 K": [-464, -270, -113, null]}, "seebeck_coefficient_with_scattering_by_density_of_states_microvolt_per_K": {"300 K": [-281, -107, -20, null], "600 K": [-364, -175, -43, null], "900 K": [-414, -221, -63, null]}, "seebeck_coefficient_by_axis_microvolt_per_K": {"a": {"300 K": [-328, -147, -38, null], "600 K": [-417, -225, -75, null], "900 K": [-471, -276, -112, null]}, "c": {"300 K": [-321, -136, -43, null], "600 K": [-392, -198, -80, null], "900 K": [-445, -251, -116, null]}}, "conductivity_over_relaxation_time_1e18_per_ohm_m_s": {"300 K": [0.1, 0.98, 7.5, null], "600 K": [0.093, 0.91, 7.6, null], "900 K": [0.087, 0.85, 7.5, null]}, "conductivity_over_relaxation_time_by_axis_1e18_per_ohm_m_s": {"a": {"300 K": [0.1, 1.0, 9.0, null], "600 K": [0.098, 0.97, 8.9, null], "900 K": [0.094, 0.94, 8.7, null]}, "c": {"300 K": [0.099, 0.96, 4.5, null], "600 K": [0.085, 0.8, 5.0, null], "900 K": [0.072, 0.69, 5.2, null]}}, "fermi_level_above_the_conduction_band_bottom_eV": {"300 K": [-0.03, 0.05, 0.27, null], "600 K": [-0.12, 0.01, 0.26, null], "900 K": [-0.23, -0.04, 0.24, null]}, "conductivity_mass_in_electron_masses": {"300 K": [0.28, 0.29, 0.38, null], "600 K": [0.3, 0.31, 0.37, null], "900 K": [0.32, 0.33, 0.37, null]}, "seebeck_mass_in_electron_masses": {"300 K": [0.27, 0.27, 0.28, null], "600 K": [0.26, 0.26, 0.28, null], "900 K": [0.26, 0.27, 0.3, null]}, "highest_power_factor_over_relaxation_time_1e10_W_per_m_K2_s": {"300 K": 2.0, "600 K": 5.3, "900 K": 13}, "doping_at_that_power_factor_per_cm3": {"300 K": 1e+19, "600 K": 3e+20, "900 K": 3e+20}, "seebeck_coefficient_at_that_power_factor_microvolt_per_K": {"300 K": -146, "600 K": -51, "900 K": -79}, "with_a_coefficient_of_at_least_100_microvolt_per_K": {"highest_power_factor_over_relaxation_time_1e10_W_per_m_K2_s": {"600 K": 4.8, "900 K": 10}, "doping_at_that_power_factor_per_cm3": {"600 K": 2e+19, "900 K": 1e+20}, "seebeck_coefficient_at_that_power_factor_microvolt_per_K": {"600 K": -153, "900 K": -101}}, "gap_of_these_bands_eV": 4.51}, "ground_state": {"method": "r²SCAN", "program": "dft", "energy_above_hull_meV_per_atom": 25, "magnetic_order": "none"}, "notes_on_the_results": {"notes": ["The bands are r²SCAN's, corrected by a fit to HSE06's own levels at 34 k-points. Near the edges the fit misses a point that is left out of it by about 1 meV, on average.", "The bands have a gap of 4.51 eV, against a gap of 4.12 eV in r²SCAN with spin–orbit coupling.", "The sums count the calculated bands' states within 1.2 eV of the band edges, with BoltzTraP2's limit on the Fermi function's argument (fd._FD_XMAX) set to 60. For the second set, our script finds the mean squared velocity at each energy in bins of 0.005 meV, on up to eight randomly shifted k-meshes.", "BoltzTraP2 interpolated the bands from 328 k-points that symmetry leaves distinct, and misses further points near the edges by about 2 meV. The crystal's lattice planes lie up to 25.9 Å apart, so each k-point near a band edge was put on a line of 16 across the zone, at right angles to those planes. As a check, the sums were repeated with lines of half as many, and with a Fourier series that is smoother from one line to the next, each time with other random shifts. That changes the given tables of Seebeck coefficients and conductivities by 2% or less, with a coefficient's size taken as at least 86 μV/K and at most 500.", "A null Seebeck coefficient at one doping is where the Fermi level would lie over 0.5 eV beyond the gap, which wasn't calculated.", "The highest power factor is sought among the dopings of 10¹⁷ to 10²¹ per cm³ that give the coefficient the carriers' own sign, and leave the Fermi level within 0.5 eV of the gap. At 600 and 900 K it is still rising at one of those limits. At 600 and 900 K its coefficient is under 100 μV/K in size, so the carriers' own conduction of heat would leave a poor thermoelectric.", "The remaining notes are on the crystal's structure and ground state.", "The crystal lies 25 meV per atom above another structure of this formula, a measured one (COD 9008672) in space group Fm-3m."]}, "run_times": {"this_property": ["r²SCAN+SOC single point with band energies, 4 runs (16 atoms, 49 k-points): from 10 s (bands at 4 k-points) to 60 s (bands at 42 k-points) on 16 vCPUs (Intel Xeon), summing to 1.7 min.", "Gaussian-process model of a hybrid's correction to the bands, 3 runs: 1 to 2 s each on 4 vCPUs (AMD EPYC), summing to 4 s.", "HSE06+SOC single point with band energies, 2 runs (16 atoms, 16 k-points, light settings): 6.8 min (bands at 12 k-points) and 8.3 min (bands at 18 k-points) on 32 vCPUs (Intel Xeon).", "r²SCAN+SOC single point with band energies, 3 runs (16 atoms, 49 k-points): from 2.0 min (bands at 98 k-points) to 2.5 min (bands at 99 k-points) on 16 vCPUs (Intel Xeon), summing to 6.7 min.", "BoltzTraP2, band interpolation and Boltzmann transport, 3 runs (16 atoms, 44 bands): from 43 s (168 irreducible k-points) to 2.0 min (328 irreducible k-points) on 4 vCPUs (AMD EPYC), summing to 4.6 min.", "Together these used 11 vCPU-hours."]}}